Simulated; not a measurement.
{"formula": "Au2CuAl", "space_group": "C2/m", "property": "Mössbauer parameters", "of": {"nucleus": "197Au"}, "method": {"name": "r²SCAN", "program": "dft", "known_error": "Those of linear gold(I) were 11 to 38% too small, and those of square-planar gold(III) up to 1.9 mm/s off, most of all where the measured one is near zero."}, "notes": ["Spin–orbit coupling is left out, which can move the gradients at and beside Au. In our tests it moved some heavy elements' by next to nothing, and Bi's in Bi₂Se₃ by over half.", "Where the asymmetry is near 1, the signs and Vzz's axis say little."], "structure": {"cell": {"a": 9.139, "b": 5.869, "c": 4.542, "beta": 96.8}, "sites": [["Au", "8j", 0.1096, 0.2498, 0.2799], ["Cu", "4i", 0.3569, 0, 0.2118], ["Al", "4i", 0.1436, 0, 0.782]], "relaxed_in": "r²SCAN", "starting_structure": "a calculated one from the Alexandria database"}, "values": {"sites": {"Au": {"isomer_shift_mm_per_s": null, "quadrupole_splitting_mm_per_s": -0.63, "Vzz_1e21_V_per_m2": -5.27, "asymmetry": 0.89, "Vzz_axis": "at 67° to its shortest bond (to Al)"}}}, "ground_state": {"method": "r²SCAN", "program": "dft", "energy_above_hull_meV_per_atom": 9, "magnetic_order": "none"}, "notes_on_the_results": {"notes": ["The parameters are for atoms at rest. Velocities are for the γ ray of 77.3 keV. The splitting has the sign of eQVzz, for the ground level's tabulated quadrupole moment Q of +547 mb (Stone, IAEA, INDC(NDS)-0833, 2021).", "At Au the isomer shift comes out as +2.04 mm/s.", "By Löwdin's projections in the DFT code, Au's d orbitals hold 9.66 electrons, and dxy + dx²−y² − (dxz + dyz)/2 − dz² is −0.04, with z along the axis of Vzz. These counts move charge from anions to cations, so they compare only between sites with like neighbours, and to about 0.03 electron. A positive imbalance makes Vzz more positive, but uneven p orbitals, which aren't counted, often outweigh it.", "The isomer shift is against a source in Pt, from the density at the nucleus by a straight line that is fitted to the measured shifts of 12 sites. It misses those by nearly a fifth of their range, so the shift isn't given as a value.", "The remaining notes are on the crystal's structure and ground state.", "The crystal lies 9 meV per atom above another structure of this formula, one from the Materials Project in space group Fm-3m."]}, "run_times": {"this_property": ["r²SCAN single point with electric field gradients (8 atoms, 3,402 k-points): 98 s on 16 vCPUs (Intel Xeon).", "r²SCAN single point with electric field gradients on a coarser k-mesh as a check (8 atoms, 1,694 k-points): 3.4 min on 4 vCPUs (Intel Xeon).", "r²SCAN single point (8 atoms, 768 k-points): 12 s on 16 vCPUs (Intel Xeon).", "Together these used 43 vCPU-minutes."]}}